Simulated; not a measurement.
{"material": "amorphous SiO₂/largely crystalline HfO₂ with an oxide layer of 75% Sn and 25% C", "family": "dipole layers between amorphous silica and largely crystalline hafnia", "design": {"dopant": "C", "codopant": "Sn", "share": 75}, "added_cations_1e14_per_cm2": {"C": 1.81, "Sn": 5.44}, "method": "Learned potentials made this structure. NEP89 quenched the two films, and PET-MAD relaxed them, and then, with every mass set to 25 u, melted the middle of the stack at 5000 K, held it at 3200 K for 4.5 ps, cooled it to 1400 K in 9 ps and then to 100 K, and relaxed it. r²SCAN at 500 eV (PAW, Γ point, dipole correction) then relaxed it for up to 12 steps, towards 0.12 eV/Å. Atoms tagged 0 stayed where the potentials put them, and those tagged 2 moved as one body. The undoped stacks' and crystalline oxides' values were calculated beforehand in the DFT code, with the same PAW files. A threshold shift is the vacuum step of a blank, which is the same stack with a layer of HfO₂, less this stack's. In trials with C alone, no chain of bonds joined the silica to the hafnia in 12 of 16 cells. The shift of such a cell is that of two separate faces with the oxide between them, and not of a bonded gate stack. About half of the carbon was free CO₂.", "check_against_measurements": "This method missed its check: for six elements, differences between mean shifts were 0.32 V off, where 0.25 was allowed and predicting no change gives 0.44. That supports a large change's direction, and not its size. The other quantities are unchecked. No measured shift was compared for C. No measured shift was compared for Sn.", "limits": "There is no silicon channel, gate metal or fixed charge, and the layer was put at the interface by hand. The potentials have no explicit long-range electrostatics. PET-MAD's energies favour large dipoles more than r²SCAN's do, so it probably exaggerates differences between layers. The slab's free faces can set its gap. The melt's height is fixed by an assumed volume for each oxide, which the added thickness mostly repeats.", "note": "This is one small glass. Its step scatters from glass to glass by 0.6 to 1.2 V, depending on the layer, so only the mean of many is a prediction. A state's shares are as the DFT code divides it among the atoms, and another division would give other shares.", "zero_of_the_shifts": "The blank only adds HfO₂ to HfO₂, which should shift nothing, yet its vacuum step lies 0.26 ± 0.05 V from that of the stack with no layer, for an unknown cause. So the zero of these shifts is unsure by about that much, and those from the blank were mostly more negative than the measured ones. This layer's mean shift is negative from the blank and positive from the stack with no layer, so the calculation doesn't show which way it moves a threshold.", "threshold_shift_of_all_cells_V": {"mean": -0.036, "standard_error": 0.083, "cells": 109, "mean_from_the_stack_with_no_layer": 0.243}, "left_out_of_the_mean_because": "the gap was under 0.2 eV", "r2SCAN": {"vacuum_step_hafnia_less_silica_eV": -1.619, "slab_gap_eV": 0.056, "highest_filled_state_shares": {"O": 0.92, "Si": 0.0, "Hf": 0.04, "C": 0.0, "Sn": 0.04}, "lowest_empty_state_shares": {"O": 0.68, "Si": 0.0, "Hf": 0.03, "C": 0.0, "Sn": 0.29}, "threshold_shift_V": 0.735, "largest_force_left_eV_per_angstrom": 0.202, "dopants": {"C": {"effective_coordination_number": 2.45, "oxygen_bond_angstrom": 1.22, "share_of_its_oxygens_on_Si": 0.0, "share_of_its_oxygens_on_Hf": 0.4}, "Sn": {"effective_coordination_number": 4.64, "oxygen_bond_angstrom": 2.019, "share_of_its_oxygens_on_Si": 0.14, "share_of_its_oxygens_on_Hf": 0.67}}, "Si_O_Si_bridges": 46, "oxygens_on_one_Si": 4, "O_O_bonds": 0}, "structure_from_the_learned_potentials": {"cell_angstrom": [10.5, 10.5, 30.0], "elements": "O Si O O O O Si O O O Si O O Si O O Si Si Si O O Si O O O Si Si O Si O O O Si O O Si Si O O Si O Si O Si O O O O Si Si O O Si O O Si O O Si O O O O O O O Si O O O Si O O O Hf O O O O O Hf O O Hf O O Hf O O O Hf O O O Hf O O O Hf O Hf O O O O O O O O O O O Hf O O Hf Hf Hf O O Hf O O Hf Hf Hf Hf Hf Hf Hf O O O Hf Hf Hf O O O O O O Hf O C Sn O Sn O O O O O O O O Sn Sn C Sn O Sn O O O O O O", "tags": "010010001011001101110100101100110100100110001000000100100001011101101111112212221112112212212112212111222112122222112122222121222111111121111212111111111111111111111111", "positions_angstrom": [[7.891, 5.193, 6.59], [9.378, 1.752, 10.625], [6.822, 0.282, 8.32], [1.609, 0.13, 8.27], [1.763, 2.042, 10.478], [0.536, 1.276, 6.149], [8.693, 3.921, 7.254], [8.406, 7.182, 8.291], [3.496, 9.309, 12.043], [0.491, 7.145, 8.184], [8.771, 4.636, 10.387], [7.839, 1.703, 10.129], [2.058, 3.404, 5.64], [9.74, 7.282, 9.23], [9.575, 6.088, 10.379], [7.127, 8.881, 10.085], [4.563, 2.6, 8.528], [2.503, 8.056, 11.791], [3.975, 6.109, 13.801], [7.24, 4.75, 10.968], [5.439, 8.671, 8.023], [10.074, 9.328, 11.434], [3.94, 5.146, 5.501], [1.858, 6.798, 5.91], [2.599, 4.79, 9.926], [4.308, 0.776, 6.2], [5.985, 5.75, 11.399], [0.998, 8.725, 11.954], [6.03, 9.64, 9.174], [7.02, 7.79, 6.117], [6.189, 9.491, 12.409], [4.84, 1.041, 12.72], [7.302, 1.797, 8.586], [9.941, 8.733, 9.915], [4.41, 7.724, 5.755], [0.564, 7.515, 6.587], [7.271, 8.55, 11.672], [9.622, 7.086, 5.959], [4.414, 2.258, 5.451], [2.776, 3.339, 10.694], [9.896, 0.478, 11.526], [1.221, 1.483, 9.072], [6.127, 2.892, 8.626], [3.434, 6.524, 6.237], [5.59, 3.876, 17.451], [3.928, 3.719, 7.574], [5.436, 10.142, 5.842], [4.317, 1.161, 7.792], [8.194, 6.815, 6.711], [3.628, 3.622, 5.985], [8.135, 2.38, 7.302], [9.662, 8.978, 17.675], [0.884, 2.815, 6.569], [3.536, 6.479, 7.847], [10.122, 1.454, 9.218], [1.424, 10.497, 6.648], [8.848, 4.271, 8.815], [2.868, 0.084, 5.912], [5.616, 8.594, 6.406], [9.517, 3.336, 11.136], [0.703, 9.109, 6.33], [6.819, 7.04, 11.861], [2.811, 3.535, 12.256], [4.971, 10.306, 10.203], [10.112, 3.799, 6.481], [4.11, 2.696, 10.05], [3.457, 6.147, 9.496], [1.507, 2.741, 8.085], [4.986, 5.958, 10.102], [8.777, 8.745, 12.214], [4.819, 10.194, 11.833], [2.751, 7.404, 10.29], [3.023, 6.599, 20.787], [8.317, 0.554, 18.92], [10.093, 0.608, 23.019], [8.345, 9.992, 22.732], [6.907, 8.518, 20.362], [6.593, 9.67, 24.544], [8.344, 7.269, 22.54], [8.341, 2.019, 22.533], [6.544, 4.83, 18.87], [4.56, 7.044, 14.944], [8.326, 6.035, 18.856], [4.842, 8.523, 24.122], [10.126, 5.966, 20.885], [1.521, 2.293, 14.926], [1.342, 8.524, 24.125], [1.341, 4.746, 22.735], [4.974, 1.325, 18.998], [4.842, 9.993, 22.73], [8.342, 3.27, 24.119], [2.981, 0.865, 20.781], [8.343, 4.744, 22.733], [9.917, 8.54, 20.505], [8.365, 7.218, 20.449], [3.094, 1.977, 24.489], [3.097, 7.229, 24.497], [9.221, 6.503, 16.177], [6.592, 5.858, 23.024], [3.059, 1.446, 17.314], [6.361, 10.104, 19.366], [6.635, 3.332, 20.46], [4.84, 4.745, 22.734], [6.589, 7.23, 24.492], [6.591, 1.978, 24.487], [3.713, 9.131, 17.381], [4.658, 2.215, 15.013], [4.838, 7.27, 22.537], [8.31, 3.508, 18.668], [4.84, 2.019, 22.533], [10.089, 1.976, 24.492], [1.342, 9.994, 22.732], [3.092, 0.608, 23.018], [1.339, 7.272, 22.543], [6.636, 1.282, 16.402], [8.292, 2.164, 20.293], [8.344, 8.522, 24.123], [1.204, 7.301, 20.314], [3.091, 9.67, 24.545], [1.339, 2.021, 22.535], [4.841, 3.27, 24.119], [10.094, 9.669, 24.548], [10.09, 7.227, 24.501], [10.191, 10.072, 19.226], [10.092, 5.86, 23.027], [9.946, 4.695, 18.976], [1.34, 3.272, 24.121], [6.594, 0.607, 23.017], [3.091, 5.86, 23.026], [5.24, 8.202, 16.469], [10.078, 0.831, 20.927], [10.091, 3.344, 20.49], [6.745, 0.811, 20.964], [4.643, 2.844, 20.527], [4.939, 7.096, 20.225], [1.303, 2.223, 20.462], [6.591, 4.418, 24.547], [6.655, 6.063, 20.932], [1.61, 9.054, 19.39], [4.774, 4.77, 19.886], [5.314, 9.626, 15.136], [10.092, 4.417, 24.549], [8.288, 10.367, 16.419], [3.09, 4.418, 24.549], [8.241, 7.311, 15.909], [1.1, 1.987, 16.843], [7.982, 0.399, 14.478], [3.102, 3.033, 14.106], [0.717, 3.609, 17.892], [2.748, 3.485, 20.526], [2.848, 6.913, 12.878], [4.559, 9.152, 19.859], [9.034, 3.992, 14.388], [0.654, 6.443, 18.563], [9.979, 0.918, 16.613], [8.513, 8.49, 15.444], [6.057, 0.756, 14.38], [4.962, 2.105, 17.048], [8.057, 3.504, 14.028], [0.47, 7.606, 16.75], [7.053, 6.943, 16.082], [3.148, 10.317, 18.899], [3.274, 4.894, 14.603], [5.515, 6.77, 18.375], [6.725, 9.368, 17.522], [7.06, 3.04, 13.639], [1.158, 0.994, 18.789], [5.063, 5.425, 12.701]]}, "structure_after_r2SCAN": {"cell_angstrom": [10.5, 10.5, 30.0], "elements": "O Si O O O O Si O O O Si O O Si O O Si Si Si O O Si O O O Si Si O Si O O O Si O O Si Si O O Si O Si O Si O O O O Si Si O O Si O O Si O O Si O O O O O O O Si O O O Si O O O Hf O O O O O Hf O O Hf O O Hf O O O Hf O O O Hf O O O Hf O Hf O O O O O O O O O O O Hf O O Hf Hf Hf O O Hf O O Hf Hf Hf Hf Hf Hf Hf O O O Hf Hf Hf O O O O O O Hf O C Sn O Sn O O O O O O O O Sn Sn C Sn O Sn O O O O O O", "tags": "010010001011001101110100101100110100100110001000000100100001011101101111112212221112112212212112212111222112122222112122222121222111111121111212111111111111111111111111", "positions_angstrom": [[7.891, 5.193, 6.59], [9.361, 1.781, 10.631], [6.822, 0.282, 8.32], [1.609, 0.13, 8.27], [1.774, 2.051, 10.472], [0.536, 1.276, 6.149], [8.693, 3.921, 7.254], [8.406, 7.182, 8.291], [3.474, 9.35, 12.02], [0.491, 7.145, 8.184], [8.753, 4.662, 10.377], [7.826, 1.712, 10.134], [2.058, 3.404, 5.64], [9.74, 7.282, 9.23], [9.579, 6.101, 10.386], [7.103, 8.871, 10.098], [4.563, 2.6, 8.528], [2.466, 8.115, 11.73], [3.923, 6.199, 13.73], [7.222, 4.832, 10.955], [5.439, 8.671, 8.023], [10.035, 9.355, 11.414], [3.94, 5.146, 5.501], [1.858, 6.798, 5.91], [2.567, 4.836, 9.857], [4.308, 0.776, 6.2], [5.95, 5.797, 11.397], [0.968, 8.769, 11.934], [6.03, 9.64, 9.174], [7.02, 7.79, 6.117], [6.173, 9.606, 12.381], [4.772, 1.153, 12.55], [7.302, 1.797, 8.586], [9.904, 8.746, 9.907], [4.41, 7.724, 5.755], [0.564, 7.515, 6.587], [7.23, 8.589, 11.686], [9.622, 7.086, 5.959], [4.414, 2.258, 5.451], [2.74, 3.391, 10.622], [9.864, 0.498, 11.534], [1.221, 1.483, 9.072], [6.127, 2.892, 8.626], [3.434, 6.524, 6.237], [5.48, 4.18, 17.21], [3.928, 3.719, 7.574], [5.436, 10.142, 5.842], [4.317, 1.161, 7.792], [8.194, 6.815, 6.711], [3.628, 3.622, 5.985], [8.135, 2.38, 7.302], [9.345, 9.102, 17.556], [0.884, 2.815, 6.569], [3.536, 6.479, 7.847], [10.122, 1.471, 9.237], [1.424, 10.497, 6.648], [8.848, 4.271, 8.815], [2.868, 0.084, 5.912], [5.616, 8.594, 6.406], [9.481, 3.362, 11.149], [0.703, 9.109, 6.33], [6.722, 7.104, 11.938], [2.691, 3.69, 12.176], [4.932, 10.308, 10.15], [10.112, 3.799, 6.481], [4.1, 2.747, 10.048], [3.435, 6.189, 9.472], [1.507, 2.741, 8.085], [4.954, 6.016, 10.112], [8.745, 8.765, 12.212], [4.779, 10.244, 11.764], [2.722, 7.462, 10.244], [2.884, 6.967, 20.484], [8.146, 0.854, 18.648], [9.956, 0.935, 22.731], [8.208, 10.319, 22.444], [6.719, 8.84, 20.13], [6.456, 9.997, 24.256], [8.207, 7.595, 22.252], [8.204, 2.345, 22.245], [6.45, 5.153, 18.614], [4.523, 7.196, 14.822], [8.243, 6.36, 18.58], [4.705, 8.849, 23.833], [10.011, 6.32, 20.573], [1.284, 2.606, 14.82], [1.205, 8.851, 23.837], [1.205, 5.072, 22.447], [4.853, 1.624, 18.73], [4.705, 10.32, 22.442], [8.205, 3.596, 23.831], [2.893, 1.221, 20.496], [8.206, 5.07, 22.445], [9.796, 8.902, 20.225], [8.23, 7.597, 20.165], [2.957, 2.304, 24.2], [2.96, 7.555, 24.209], [9.271, 6.856, 15.797], [6.456, 6.184, 22.736], [2.971, 1.661, 17.022], [6.221, 10.425, 19.119], [6.485, 3.66, 20.167], [4.703, 5.072, 22.445], [6.452, 7.556, 24.204], [6.455, 2.304, 24.198], [3.508, 9.273, 17.148], [4.537, 2.431, 14.805], [4.702, 7.596, 22.249], [8.222, 3.812, 18.423], [4.703, 2.345, 22.245], [9.952, 2.303, 24.204], [1.205, 10.32, 22.444], [2.955, 0.935, 22.73], [1.202, 7.598, 22.254], [6.54, 1.564, 16.227], [8.147, 2.478, 20.059], [8.207, 8.848, 23.835], [1.065, 7.667, 20.097], [2.954, 9.997, 24.257], [1.202, 2.348, 22.247], [4.704, 3.596, 23.83], [9.957, 9.995, 24.26], [9.953, 7.553, 24.213], [10.055, 10.468, 18.926], [9.955, 6.186, 22.738], [9.809, 4.988, 18.81], [1.204, 3.598, 23.833], [6.457, 0.933, 22.729], [2.954, 6.186, 22.737], [5.128, 8.402, 16.289], [9.937, 1.168, 20.591], [9.92, 3.696, 20.348], [6.588, 1.152, 20.676], [4.509, 3.111, 20.284], [4.81, 7.402, 19.968], [1.181, 2.623, 20.186], [6.455, 4.744, 24.258], [6.55, 6.371, 20.615], [1.423, 9.302, 18.949], [4.662, 5.121, 19.631], [5.246, 9.88, 15.007], [9.955, 4.744, 24.261], [8.123, 10.651, 16.244], [2.953, 4.744, 24.26], [8.209, 7.644, 15.591], [1.007, 2.225, 16.718], [7.905, 0.735, 14.326], [2.923, 3.238, 14.008], [0.671, 3.751, 17.94], [2.658, 3.838, 20.319], [2.788, 6.968, 12.818], [4.397, 9.463, 19.558], [8.962, 3.895, 14.721], [0.598, 6.687, 18.281], [9.99, 0.945, 16.689], [8.428, 8.838, 15.192], [5.961, 0.988, 14.176], [4.864, 2.407, 16.814], [7.998, 3.58, 14.167], [0.241, 7.934, 16.754], [7.08, 7.167, 15.796], [2.999, 10.608, 18.624], [3.173, 5.055, 14.604], [5.431, 7.082, 18.098], [6.62, 9.607, 17.295], [7.015, 3.3, 13.599], [1.146, 1.262, 18.613], [5.003, 5.447, 12.692]]}, "run_times": ["melt and quench of 2 cells with the learned potential PET-MAD, 64 runs (168 atoms): 2,251 to 5,944 s each on 4 vCPUs (AMD EPYC, Intel Xeon).", "r²SCAN relaxation, 119 runs (168 atoms): 182 to 920 s each on 16 vCPUs (AMD EPYC, Intel Xeon).", "HSE06 single point, 4 runs (168 atoms): 528 to 928 s each on 16 vCPUs (AMD EPYC, Intel Xeon)."]}